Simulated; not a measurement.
{"formula": "ZrIrP", "space_group": "Pnma", "property": "orbital make-up of the electronic states", "method": {"name": "r²SCAN, with Löwdin's projections of the states", "program": "our DFT code", "known_error": "In our tests on 61 crystals, our DFT code and VASP agreed within 0.05 eV on a centre and 1 point on a share nine times in ten, but another choice of orbitals often changes a share by 10 to 60% of itself, and typically moves a centre by 0.1 eV, or by 0.3 for an early metal's d and 0.7 for a metal's p."}, "notes": ["Our DFT code projects the states on free atoms' orbitals, made orthogonal by Löwdin's method, and our own script averages over energy, so counts and shares are approximate.", "A shell's centre is the mean energy of the middle 80% of its filled states, over all its element's atoms, and its marks are the means around their 10% and 90% points. Its count includes its share of the bonds, so a formally empty shell has one too.", "Energies are from the Fermi level, and states are counted down to −12 eV, or −17 for Zr 4d and P 3p. A shell may have gaps between its marks, so its centre is a mean and needn't be a level. Weight in a distant band can pull a mark far out, and the centre too.", "Densities of states are of both spins, and are converged to about 5%, except beside narrow peaks and in dips. Those at the Fermi level are averaged over about 0.1 eV, so beside a steep edge they take in its tail.", "The rest of the states lies in shells that aren't named, such as most elements' outer s, or in no orbital, as between the atoms. Most metals' empty p shells aren't projected on, so their neighbours' counts and shares take in part of that weight.", "These states are calculated without spin–orbit coupling, which would split Ir 5d."], "structure": {"cell": {"a": 6.528, "b": 3.829, "c": 7.38}, "sites": [["Zr", "4c", 0.0251, 0.25, 0.1776], ["Ir", "4c", 0.1437, 0.25, 0.5641], ["P", "4c", 0.2621, 0.25, 0.8776]], "relaxed_in": "r²SCAN", "starting_structure": "a calculated one, made by putting other elements into a structure from the Materials Project or the Crystallography Open Database and relaxing it with the learned potential PET-OMat"}, "values": {"filled_shells": {"Zr 4d": {"electrons_per_atom": 3.2, "centre_eV": -3.24, "lower_mark_eV": -8.2, "upper_mark_eV": -0.7}, "Ir 5d": {"electrons_per_atom": 7.9, "centre_eV": -3.72, "lower_mark_eV": -6.5, "upper_mark_eV": -1.3}, "P 3p": {"electrons_per_atom": 3.6, "centre_eV": -5.59, "lower_mark_eV": -7.7, "upper_mark_eV": -2.0}}, "states_at_the_fermi_level_per_eV_per_atom": 0.13, "mean_states_per_eV_per_atom_in_ranges_from_the_fermi_level": {"−1.5 to 0 eV": 0.46, "−0.3 to 0 eV": 0.32, "0 to 0.3 eV": 0.087, "0 to 1.5 eV": 0.45}, "shares_at_the_fermi_level_percent": {"Ir 5d": 47, "Zr 4d": 37, "P 3p": 11, "the rest": 5}, "states_at_the_fermi_level_per_eV_per_atom_of_its_element": {"Zr 4d": 0.15, "Ir 5d": 0.19, "P 3p": 0.042}}, "ground_state": {"method": "r²SCAN", "program": "our DFT code", "energy_above_hull_meV_per_atom": 0, "magnetic_order": "none"}, "notes_on_the_results": {"notes": ["Within 1.5 eV of the Fermi level the density of states, per eV and atom and averaged over about 0.1 eV, is highest (0.73) at +0.80 eV. Within 1.5 eV of the Fermi level it is lowest (0.082) at +0.10 eV."]}, "run_times": {"this_property": ["Our DFT code, r²SCAN single point with density of states (12 atoms, 270 k-points, 1,530-point k-mesh for the density of states): 21 s on 16 vCPUs (AMD EPYC)."]}}